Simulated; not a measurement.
{"formula": "ZrAu9", "space_group": "C2/m", "property": "Mössbauer parameters", "of": {"nucleus": "197Au"}, "method": {"name": "r²SCAN", "program": "dft", "known_error": "Those of linear gold(I) were 11 to 38% too small, and those of square-planar gold(III) up to 1.9 mm/s off, most of all where the measured one is near zero."}, "notes": ["Spin–orbit coupling is left out, which can move the gradients at and beside Au. In our tests it moved some heavy elements' by next to nothing, and Bi's in Bi₂Se₃ by over half.", "Where the asymmetry is near 1, the signs and Vzz's axis say little."], "caution": "Some of these results are doubtful; see the notes after them.", "values": {"sites": {"Au1": {"isomer_shift_mm_per_s": null, "quadrupole_splitting_mm_per_s": -0.21, "Vzz_1e21_V_per_m2": -1.88, "asymmetry": 0.54, "Vzz_axis": "along a"}, "Au2": {"isomer_shift_mm_per_s": null, "quadrupole_splitting_mm_per_s": 0.59, "Vzz_1e21_V_per_m2": 5.52, "asymmetry": 0.19, "Vzz_axis": "along c"}, "Au3": {"isomer_shift_mm_per_s": null, "quadrupole_splitting_mm_per_s": 0.23, "Vzz_1e21_V_per_m2": 2.21, "asymmetry": 0.02, "Vzz_axis": "at 52° to its shortest bond (to Au)"}, "Au4": {"isomer_shift_mm_per_s": null, "quadrupole_splitting_mm_per_s": -0.75, "Vzz_1e21_V_per_m2": -6.82, "asymmetry": 0.47, "Vzz_axis": "along c"}, "Au5": {"isomer_shift_mm_per_s": null, "quadrupole_splitting_mm_per_s": 0.54, "Vzz_1e21_V_per_m2": 4.48, "asymmetry": 0.92, "Vzz_axis": "along b"}}}, "structure": {"cell": {"a": 9.242, "b": 4.128, "c": 9.364, "beta": 91.85}, "sites": [["Zr", "2a", 0, 0, 0], ["Au", "2d", 0, 0.5, 0.5], ["Au", "4i", 0.0999, 0, 0.2998], ["Au", "4i", 0.2022, 0, 0.599], ["Au", "4i", 0.298, 0, 0.9022], ["Au", "4i", 0.4065, 0, 0.2002]], "relaxed_in": "r²SCAN", "starting_structure": "a calculated one, made by putting other elements into a structure from the Materials Project or the Crystallography Open Database and relaxing it with the learned potential PET-OMat"}, "ground_state": {"method": "r²SCAN", "program": "dft", "energy_above_hull_meV_per_atom": 23, "magnetic_order": "none"}, "notes_on_the_results": {"notes": ["The parameters are for atoms at rest. Velocities are for the γ ray of 77.3 keV. The splitting has the sign of eQVzz, for the ground level's tabulated quadrupole moment Q of +547 mb (Stone, IAEA, INDC(NDS)-0833, 2021). A site's number counts its element's sites in the structure's order.", "At Au1 the isomer shift comes out as −0.76 mm/s.", "At Au1, a coarser mesh of k-points changes the quadrupole splitting by 0.02 mm/s.", "At Au2 the isomer shift comes out as +0.31 mm/s.", "At Au3 the isomer shift comes out as −0.85 mm/s.", "At Au3, a coarser mesh of k-points changes the quadrupole splitting by 0.01 mm/s.", "At Au4 the isomer shift comes out as +2.17 mm/s.", "At Au5 the isomer shift comes out as +1.05 mm/s.", "By Löwdin's projections in the DFT code, Au2's d orbitals hold 9.74 electrons, and dxy + dx²−y² − (dxz + dyz)/2 − dz² is +0.04, with z along the axis of Vzz; Au4's d orbitals hold 9.65 electrons, and dxy + dx²−y² − (dxz + dyz)/2 − dz² is −0.04, with z along the axis of Vzz; Au5's d orbitals hold 9.69 electrons, and dxy + dx²−y² − (dxz + dyz)/2 − dz² is +0.03, with z along the axis of Vzz. These counts move charge from anions to cations, so they compare only between sites with like neighbours, and to about 0.03 electron. A positive imbalance makes Vzz more positive, but uneven p orbitals, which aren't counted, often outweigh it.", "The isomer shift is against a source in Pt, from the density at the nucleus by a straight line that is fitted to the measured shifts of 12 sites. It misses those by nearly a fifth of their range, so the shift isn't given as a value."]}, "run_times": {"this_property": ["r²SCAN single point with electric field gradients (10 atoms, 2,430 k-points): 52 s on 16 vCPUs (Intel Xeon).", "r²SCAN single point with electric field gradients on a coarser k-mesh as a check (10 atoms, 1,176 k-points): 74 s on 16 vCPUs (Intel Xeon).", "r²SCAN single point (10 atoms, 576 k-points): 20 s on 16 vCPUs (AMD EPYC).", "Together these used 39 vCPU-minutes."]}}